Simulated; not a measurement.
{"series": "Permittivity and gap: perovskite ATiO₃ with 6 La for A and 6 Al for Ti in 8 formula units, with its cations in a quasi-random order, stress-free", "what_changes": "A", "about": "These values are gathered from the members' own records, and the series may have further members that aren't given here. A pair of members is compared in the methods that have both. The methods disagree on it if two put it in opposite orders, each by more than any stated margin, and it's otherwise too close to tell if one is within that margin. Signs are counted likewise. A percentage is null where the mean size is within the margin. Agreement between methods doesn't show that they're right.", "quantities": [{"quantity": "1000 over the mean static permittivity", "methods_and_checks": [{"for": ["Ba"], "about": "DFT in VASP at 0 K, in small ordered cells, from structures that the learned potential PET-MAD proposed. Each functional has its own relaxations. A ferroelectric cell's permittivity is that of one frozen domain. So a dopant or strain that makes it more polar can lower it here, and yet raise it at room temperature, by bringing the Curie point nearer. No such permittivity has a check against measurements. Of the checks against measurements that bear on such cells, r²SCAN+rVV10 passed 2 and missed 1, as the members' records say. It missed the check of changes with doping and alloying. A doped cell is one arrangement in one shape of cell, either of which can decide the sign of a change."}, {"for": ["Ca"], "about": "DFT in VASP at 0 K, in small ordered cells, from structures that the learned potential PET-MAD proposed. Each functional has its own relaxations. A ferroelectric cell's permittivity is that of one frozen domain. So a dopant or strain that makes it more polar can lower it here, and yet raise it at room temperature, by bringing the Curie point nearer. No such permittivity has a check against measurements. Of the checks against measurements that bear on such cells, r²SCAN+rVV10 passed 2 and missed 1, as the members' records say. It missed the check of changes with doping and alloying. A doped cell is one arrangement in one shape of cell, either of which can decide the sign of a change. Undoped CaTiO₃'s permittivity in r²SCAN+rVV10 is about 290 to 590 along its axes, against a measured 170 at room temperature (quoted by Železný and others)."}, {"for": ["Sr"], "about": "DFT in VASP at 0 K, in small ordered cells, from structures that the learned potential PET-MAD proposed. Each functional has its own relaxations. A ferroelectric cell's permittivity is that of one frozen domain. So a dopant or strain that makes it more polar can lower it here, and yet raise it at room temperature, by bringing the Curie point nearer. No such permittivity has a check against measurements. Of the checks against measurements that bear on such cells, r²SCAN+rVV10 passed 2 and missed 1, as the members' records say. It missed the check of changes with doping and alloying. A doped cell is one arrangement in one shape of cell, either of which can decide the sign of a change. Undoped SrTiO₃ is slightly ferroelectric here in r²SCAN+rVV10 and PBEsol, but not in the LDA, so a change that undoes this can raise its permittivity. The real crystal isn't polar even when cold, because of its ions' quantum motion, which is left out here."}], "members": [{"member": "Ba", "note": "As the cell repeats, its remaining Ba and Ti atoms form endless rows of sites under 4 Å apart.", "r²SCAN+rVV10": 29.2, "PBEsol": 27.3, "LDA": 30.4}, {"member": "Ca", "note": "As the cell repeats, its remaining Ca and Ti atoms form endless rows of sites under 4 Å apart.", "r²SCAN+rVV10": 31.1, "PBEsol": 28.4, "LDA": 30.8}, {"member": "Sr", "note": "As the cell repeats, its remaining Sr and Ti atoms form endless rows of sites under 4 Å apart.", "r²SCAN+rVV10": 32.8, "PBEsol": 30.9, "LDA": 33.8}], "agreement": {"margin": 0.5, "all methods": {"on_each_member's_sign": {"agree": 3, "disagree": 0}, "on_each_pair's_order": {"agree": 2, "disagree": 0, "too_close_to_tell": 1}}, "PBEsol against r²SCAN+rVV10": {"on_each_member's_sign": {"agree": 3, "disagree": 0}, "on_each_pair's_order": {"agree": 3, "disagree": 0}, "mean_difference": -2.17, "mean_absolute_difference_as_percent_of_the_mean_size": 7.0, "mean_absolute_difference_in_changes_between_members_as_percent_of_their_mean_size": 22.2}, "LDA against r²SCAN+rVV10": {"on_each_member's_sign": {"agree": 3, "disagree": 0}, "on_each_pair's_order": {"agree": 2, "disagree": 0, "too_close_to_tell": 1}, "mean_difference": 0.633, "mean_absolute_difference_as_percent_of_the_mean_size": 2.7, "mean_absolute_difference_in_changes_between_members_as_percent_of_their_mean_size": 41.7}}}, {"quantity": "the permittivity between fields of ±1 MV/cm along the most polarisable axis", "methods_and_checks": ["DFT in VASP at 0 K, in small ordered cells, from structures that the learned potential PET-MAD proposed. Each functional has its own relaxations. For such cells it has no check against measurements. A doped cell is one arrangement in one shape of cell, either of which can decide the sign of a change."], "members": [{"member": "Ba", "note": "As the cell repeats, its remaining Ba and Ti atoms form endless rows of sites under 4 Å apart.", "r²SCAN+rVV10": 39.0, "PBEsol": 42.7, "LDA": 37.6}, {"member": "Ca", "note": "As the cell repeats, its remaining Ca and Ti atoms form endless rows of sites under 4 Å apart.", "r²SCAN+rVV10": 37.0, "PBEsol": 40.8, "LDA": 37.2}, {"member": "Sr", "note": "As the cell repeats, its remaining Sr and Ti atoms form endless rows of sites under 4 Å apart.", "r²SCAN+rVV10": 34.4, "PBEsol": 37.0, "LDA": 33.3}], "agreement": {"margin": 1.1, "all methods": {"on_each_member's_sign": {"agree": 3, "disagree": 0}, "on_each_pair's_order": {"agree": 2, "disagree": 0, "too_close_to_tell": 1}}, "PBEsol against r²SCAN+rVV10": {"on_each_member's_sign": {"agree": 3, "disagree": 0}, "on_each_pair's_order": {"agree": 3, "disagree": 0}, "mean_difference": 3.37, "mean_absolute_difference_as_percent_of_the_mean_size": 9.1, "mean_absolute_difference_in_changes_between_members_as_percent_of_their_mean_size": 26.1}, "LDA against r²SCAN+rVV10": {"on_each_member's_sign": {"agree": 3, "disagree": 0}, "on_each_pair's_order": {"agree": 2, "disagree": 0, "too_close_to_tell": 1}, "mean_difference": -0.767, "mean_absolute_difference_as_percent_of_the_mean_size": 2.4, "mean_absolute_difference_in_changes_between_members_as_percent_of_their_mean_size": 34.8}}}, {"quantity": "the gap, in eV", "methods_and_checks": ["DFT in VASP at 0 K, in small ordered cells, from structures that the learned potential PET-MAD proposed. Each functional has its own relaxations, but for the hybrids and any G₀W₀, which are on the r²SCAN+rVV10 structures. Of the checks against measurements that bear on such cells, HSE06 passed 1 and missed none, as the members' records say. A doped cell is one arrangement in one shape of cell, either of which can decide the sign of a change."], "members": [{"member": "Ba", "note": "As the cell repeats, its remaining Ba and Ti atoms form endless rows of sites under 4 Å apart.", "r²SCAN+rVV10": 2.99, "PBEsol": 2.67, "LDA": 2.67, "HSE06": 4.18, "dielectric-dependent hybrid": 4.41}, {"member": "Ca", "note": "As the cell repeats, its remaining Ca and Ti atoms form endless rows of sites under 4 Å apart.", "r²SCAN+rVV10": 3.17, "PBEsol": 2.83, "LDA": 2.84, "HSE06": 4.37, "dielectric-dependent hybrid": 4.66}, {"member": "Sr", "note": "As the cell repeats, its remaining Sr and Ti atoms form endless rows of sites under 4 Å apart.", "r²SCAN+rVV10": 3.09, "PBEsol": 2.78, "LDA": 2.79, "HSE06": 4.3, "dielectric-dependent hybrid": 4.58}], "agreement": {"margin": 0.02, "all methods": {"on_each_member's_sign": {"agree": 3, "disagree": 0}, "on_each_pair's_order": {"agree": 3, "disagree": 0}}, "PBEsol against r²SCAN+rVV10": {"on_each_member's_sign": {"agree": 3, "disagree": 0}, "on_each_pair's_order": {"agree": 3, "disagree": 0}, "mean_difference": -0.323, "mean_absolute_difference_as_percent_of_the_mean_size": 10.5, "mean_absolute_difference_in_changes_between_members_as_percent_of_their_mean_size": 16.7}, "LDA against r²SCAN+rVV10": {"on_each_member's_sign": {"agree": 3, "disagree": 0}, "on_each_pair's_order": {"agree": 3, "disagree": 0}, "mean_difference": -0.317, "mean_absolute_difference_as_percent_of_the_mean_size": 10.3, "mean_absolute_difference_in_changes_between_members_as_percent_of_their_mean_size": 16.7}, "HSE06 against r²SCAN+rVV10": {"on_each_member's_sign": {"agree": 3, "disagree": 0}, "on_each_pair's_order": {"agree": 3, "disagree": 0}, "mean_difference": 1.2, "mean_absolute_difference_as_percent_of_the_mean_size": 38.9, "mean_absolute_difference_in_changes_between_members_as_percent_of_their_mean_size": 11.1}, "dielectric-dependent hybrid against r²SCAN+rVV10": {"on_each_member's_sign": {"agree": 3, "disagree": 0}, "on_each_pair's_order": {"agree": 3, "disagree": 0}, "mean_difference": 1.47, "mean_absolute_difference_as_percent_of_the_mean_size": 47.6, "mean_absolute_difference_in_changes_between_members_as_percent_of_their_mean_size": 38.9}}}]}